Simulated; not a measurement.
{"material": "amorphous SiO₂/largely crystalline HfO₂ with an oxide layer of 50% Ga and 50% Sc, at 3.6×10¹⁴ cations/cm²", "family": "thinner and thicker dipole layers between amorphous silica and largely crystalline hafnia", "design": {"dopant": "Sc", "codopant": "Ga", "share": 50, "cations": 4}, "added_cations_1e14_per_cm2": {"Ga": 1.81, "Sc": 1.81}, "method": "Learned potentials made this structure. NEP89 quenched the two films, and PET-MAD relaxed them, and then, with every mass set to 25 u, melted the middle of the stack at 5000 K, held it at 3200 K for 4.5 ps, cooled it to 1400 K in 9 ps and then to 100 K, and relaxed it. r²SCAN at 500 eV (PAW, Γ point, dipole correction) then relaxed it for up to 12 steps, towards 0.12 eV/Å. Atoms tagged 0 stayed where the potentials put them, and those tagged 2 moved as one body. The undoped stacks' and crystalline oxides' values were calculated beforehand in the DFT code, with the same PAW files. A threshold shift is the vacuum step of a blank, which is the same stack with a layer of HfO₂, less this stack's. The blank's layer has as many cations as this one. What HSE06 adds to the blank is taken from a blank with eight. No cell was tested for whether bonds still join the silica to the hafnia.", "check_against_measurements": "At this dose the method failed its check. With La, Al and Y, mean shifts from the blank were 0.165 V off, where predicting no shift gives 0.166, though the three came out in the measured order. From the stack with no layer, which wasn't the check's zero, they were 0.05 V off. The measured values were interpolated or scaled from other doses, and the other elements and quantities are unchecked at this one. No measured shift was compared for Ga. Measured with Sc alone, in other stacks: −0.05 V for a whole film of its oxide, with fixed charge taken out (Adachi et al., ECS Transactions 11(4), 157, 2007).", "limits": "There is no silicon channel, gate metal or fixed charge, and the layer was put at the interface by hand. The potentials have no explicit long-range electrostatics. PET-MAD's energies favour large dipoles more than r²SCAN's do, so it probably exaggerates differences between layers. The slab's free faces can set its gap. The melt's height is fixed by an assumed volume for each oxide, which the added thickness mostly repeats.", "note": "This is one small glass. Its step scatters from glass to glass by 0.6 to 1.2 V, depending on the layer, so only the mean of many is a prediction. A state's shares are as the DFT code divides it among the atoms, and another division would give other shares.", "zero_of_the_shifts": "The blank only adds HfO₂ to HfO₂, which should shift nothing, yet its vacuum step lies 0.21 ± 0.05 V from that of the stack with no layer, for an unknown cause. So the zero of these shifts is unsure by about that much, and those from the blank were mostly more negative than the measured ones. This layer's mean shift is negative from the blank and positive from the stack with no layer, so the calculation doesn't show which way it moves a threshold.", "threshold_shift_of_all_cells_V": {"mean": -0.055, "standard_error": 0.077, "cells": 127, "mean_from_the_stack_with_no_layer": 0.153}, "r2SCAN": {"vacuum_step_hafnia_less_silica_eV": -1.372, "slab_gap_eV": 4.356, "highest_filled_state_shares": {"Si": 0.01, "O": 0.95, "Hf": 0.02, "Ga": 0.0, "Sc": 0.01}, "lowest_empty_state_shares": {"Si": 0.0, "O": 0.4, "Hf": 0.6, "Ga": 0.0, "Sc": 0.0}, "threshold_shift_V": 0.139, "largest_force_left_eV_per_angstrom": 0.058, "dopants": {"Ga": {"effective_coordination_number": 4.39, "oxygen_bond_angstrom": 1.87, "share_of_its_oxygens_on_Si": 0.22, "share_of_its_oxygens_on_Hf": 0.89}, "Sc": {"effective_coordination_number": 3.84, "oxygen_bond_angstrom": 2.02, "share_of_its_oxygens_on_Si": 0.5, "share_of_its_oxygens_on_Hf": 0.5}}, "Si_O_Si_bridges": 45, "oxygens_on_one_Si": 6, "O_O_bonds": 0}, "structure_from_the_learned_potentials": {"cell_angstrom": [10.5, 10.5, 28.0], "elements": "Si Si O O Si O Si O Si Si O O O O O O Si O O Si O O Si O O O O O Si O O O O Si O O Si Si O O Si O Si Si O O Si Si O O O O O O Si O O O O O O O Si O O Si O Si Si O O Si O O O Hf Hf O Hf Hf O Hf Hf O O O O O O Hf O O O O O O O O O Hf Hf O O O Hf Hf O O O Hf O O O O Hf O Hf O O Hf Hf O Hf Hf Hf Hf O O O O O Hf O Hf O O O O O Hf O O O Hf O Ga O O Sc Ga O O Sc O", "tags": "1010111100011110001000011011000000011001111000111010100111000110000100011122122211121221221112212221211211121222212111221211212111222211212111221111111111", "positions_angstrom": [[0.793, 3.926, 12.12], [3.743, 7.962, 6.395], [9.793, 7.753, 12.952], [6.683, 7.696, 8.29], [9.302, 6.337, 12.231], [1.215, 7.771, 9.737], [6.299, 8.563, 11.313], [2.725, 5.634, 9.446], [7.82, 4.75, 7.448], [2.595, 2.684, 7.724], [5.491, 1.182, 6.561], [4.422, 0.47, 13.914], [5.082, 5.342, 12.694], [6.757, 0.842, 12.882], [6.338, 9.637, 10.108], [7.615, 5.301, 8.966], [2.109, 6.927, 8.704], [10.08, 1.79, 8.56], [6.162, 7.059, 10.663], [6.416, 6.373, 9.174], [4.412, 10.348, 8.523], [3.906, 3.559, 8.043], [4.159, 0.345, 6.987], [7.647, 8.754, 12.165], [5.145, 9.209, 12.321], [9.396, 4.462, 7.284], [4.434, 3.048, 13.345], [4.702, 0.934, 11.081], [6.806, 7.455, 6.678], [1.114, 6.364, 7.572], [6.284, 1.548, 9.058], [2.072, 2.208, 9.16], [2.573, 7.153, 5.543], [4.028, 4.717, 9.164], [5.128, 5.672, 8.511], [0.397, 3.582, 10.561], [10.096, 7.947, 9.804], [6.64, 1.864, 7.492], [7.368, 5.939, 6.422], [2.382, 4.288, 12.313], [0.352, 0.999, 12.5], [10.375, 5.176, 12.586], [9.206, 9.108, 12.239], [9.496, 8.738, 6.75], [3.752, 9.564, 6.095], [1.523, 3.654, 7.051], [5.272, 0.402, 12.523], [0.583, 2.162, 9.776], [4.373, 4.042, 10.616], [0.493, 5.216, 5.355], [6.632, 5.201, 14.978], [6.892, 3.44, 7.215], [0.309, 2.573, 12.965], [9.544, 8.254, 8.311], [1.056, 6.641, 5.98], [9.409, 6.689, 10.609], [9.79, 9.229, 10.738], [0.442, 1.02, 10.891], [3.296, 7.754, 7.959], [2.926, 1.389, 6.834], [8.011, 1.134, 7.095], [9.492, 0.075, 12.978], [4.048, 4.162, 12.232], [10.473, 7.84, 5.798], [5.292, 7.533, 6.062], [9.605, 1.288, 7.066], [10.063, 10.273, 6.685], [5.391, 0.38, 9.705], [0.107, 3.94, 6.347], [7.954, 8.522, 6.208], [10.096, 2.412, 5.958], [6.367, 5.917, 13.54], [5.789, 2.415, 19.042], [0.599, 9.191, 18.854], [1.909, 4.006, 20.828], [8.628, 0.505, 22.21], [4.635, 2.789, 15.337], [4.627, 7.51, 20.635], [3.382, 0.507, 22.22], [6.043, 2.256, 21.11], [6.617, 2.105, 15.462], [1.895, 9.024, 17.043], [2.013, 2.299, 17.158], [9.879, 4.009, 20.624], [3.206, 2.324, 18.817], [9.878, 0.508, 20.628], [4.678, 2.26, 22.586], [5.786, 9.103, 18.984], [4.628, 0.51, 20.632], [0.795, 5.757, 21.11], [0.707, 3.963, 17.044], [8.309, 4.818, 17.738], [8.606, 9.335, 18.772], [9.876, 7.508, 20.625], [1.908, 7.509, 20.83], [6.61, 9.638, 15.287], [9.926, 2.259, 22.584], [7.486, 9.258, 22.634], [7.485, 5.753, 22.639], [7.181, 9.212, 17.252], [6.042, 9.257, 21.112], [5.75, 5.816, 18.8], [8.21, 7.347, 17.204], [2.235, 2.257, 22.645], [9.748, 7.618, 18.495], [9.803, 0.442, 18.229], [3.157, 5.692, 18.909], [2.236, 9.258, 22.644], [2.898, 9.415, 15.345], [3.38, 7.507, 22.222], [7.157, 0.507, 20.818], [4.628, 4.014, 20.634], [1.908, 0.507, 20.832], [3.359, 9.416, 18.35], [0.795, 2.256, 21.113], [6.385, 0.531, 17.626], [6.824, 5.795, 16.896], [5.742, 3.862, 16.984], [9.927, 9.253, 22.584], [8.631, 7.503, 22.211], [9.798, 3.844, 18.512], [7.484, 2.254, 22.633], [4.616, 0.592, 18.531], [4.451, 7.525, 18.474], [0.794, 9.256, 21.113], [1.852, 5.706, 17.419], [7.158, 4.007, 20.82], [1.048, 0.464, 16.963], [0.517, 2.151, 18.917], [2.471, 2.208, 15.135], [7.154, 7.505, 20.826], [3.38, 4.007, 22.221], [9.926, 5.754, 22.581], [8.631, 4.004, 22.209], [0.354, 5.762, 18.948], [8.784, 10.486, 16.488], [4.677, 5.758, 22.596], [5.679, 7.647, 16.819], [2.234, 5.758, 22.641], [4.406, 4.0, 18.561], [0.59, 7.395, 16.962], [8.616, 2.196, 18.095], [4.679, 9.259, 22.59], [6.04, 5.754, 21.117], [4.082, 1.389, 16.727], [6.918, 2.31, 17.372], [5.861, 7.379, 13.908], [1.559, 0.166, 13.088], [7.692, 0.627, 14.638], [2.631, 0.521, 14.457], [7.806, 5.889, 12.7], [3.247, 4.133, 16.756], [4.936, 8.827, 14.677], [3.078, 7.263, 16.936]]}, "structure_after_r2SCAN": {"cell_angstrom": [10.5, 10.5, 28.0], "elements": "Si Si O O Si O Si O Si Si O O O O O O Si O O Si O O Si O O O O O Si O O O O Si O O Si Si O O Si O Si Si O O Si Si O O O O O O Si O O O O O O O Si O O Si O Si Si O O Si O O O Hf Hf O Hf Hf O Hf Hf O O O O O O Hf O O O O O O O O O Hf Hf O O O Hf Hf O O O Hf O O O O Hf O Hf O O Hf Hf O Hf Hf Hf Hf O O O O O Hf O Hf O O O O O Hf O O O Hf O Ga O O Sc Ga O O Sc O", "tags": "1010111100011110001000011011000000011001111000111010100111000110000100011122122211121221221112212221211211121222212111221211212111222211212111221111111111", "positions_angstrom": [[0.842, 3.827, 12.117], [3.743, 7.962, 6.395], [9.795, 7.637, 12.915], [6.683, 7.696, 8.29], [9.38, 6.22, 12.147], [1.254, 7.814, 9.722], [6.311, 8.531, 11.32], [2.727, 5.636, 9.455], [7.82, 4.75, 7.448], [2.595, 2.684, 7.724], [5.491, 1.182, 6.561], [4.501, 0.438, 13.908], [5.119, 5.189, 12.609], [6.806, 0.77, 12.749], [6.342, 9.616, 10.116], [7.615, 5.301, 8.966], [2.109, 6.927, 8.704], [10.08, 1.79, 8.56], [6.166, 7.038, 10.662], [6.416, 6.373, 9.174], [4.412, 10.348, 8.523], [3.906, 3.559, 8.043], [4.159, 0.345, 6.987], [7.671, 8.72, 12.154], [5.143, 9.172, 12.314], [9.396, 4.462, 7.284], [4.504, 2.864, 13.184], [4.673, 0.884, 11.06], [6.806, 7.455, 6.678], [1.114, 6.364, 7.572], [6.284, 1.548, 9.058], [2.072, 2.208, 9.16], [2.573, 7.153, 5.543], [4.028, 4.717, 9.164], [5.128, 5.672, 8.511], [0.398, 3.537, 10.567], [10.135, 7.918, 9.775], [6.64, 1.864, 7.492], [7.368, 5.939, 6.422], [2.429, 4.183, 12.299], [0.405, 0.891, 12.436], [10.461, 5.098, 12.597], [9.237, 9.008, 12.22], [9.496, 8.738, 6.75], [3.752, 9.564, 6.095], [1.523, 3.654, 7.051], [5.3, 0.374, 12.481], [0.586, 2.134, 9.765], [4.376, 3.957, 10.552], [0.493, 5.216, 5.355], [6.777, 5.022, 14.762], [6.892, 3.44, 7.215], [0.38, 2.454, 12.936], [9.544, 8.254, 8.311], [1.056, 6.641, 5.98], [9.526, 6.606, 10.545], [9.799, 9.168, 10.729], [0.422, 0.957, 10.834], [3.296, 7.754, 7.959], [2.926, 1.389, 6.834], [8.011, 1.134, 7.095], [9.558, -0.032, 12.964], [4.082, 4.028, 12.157], [10.473, 7.84, 5.798], [5.292, 7.533, 6.062], [9.605, 1.288, 7.066], [10.063, 10.273, 6.685], [5.403, 0.361, 9.698], [0.107, 3.94, 6.347], [7.954, 8.522, 6.208], [10.096, 2.412, 5.958], [6.468, 5.742, 13.347], [5.87, 2.118, 18.799], [0.687, 8.866, 18.606], [1.984, 3.686, 20.582], [8.704, 0.185, 21.964], [4.684, 2.439, 15.14], [4.702, 7.191, 20.389], [3.457, 0.187, 21.974], [6.118, 1.937, 20.863], [6.697, 1.833, 15.3], [1.97, 8.699, 16.805], [2.067, 1.992, 16.969], [9.955, 3.689, 20.378], [3.284, 2.02, 18.615], [9.954, 0.188, 20.382], [4.753, 1.94, 22.34], [5.869, 8.772, 18.743], [4.703, 0.191, 20.386], [0.871, 5.437, 20.864], [0.77, 3.651, 16.814], [8.381, 4.511, 17.535], [8.697, 9.026, 18.528], [9.952, 7.188, 20.379], [1.983, 7.189, 20.584], [6.675, 9.403, 15.088], [10.001, 1.94, 22.338], [7.561, 8.938, 22.388], [7.561, 5.433, 22.393], [7.261, 8.91, 17.025], [6.118, 8.937, 20.866], [5.827, 5.515, 18.568], [8.283, 7.043, 16.979], [2.311, 1.937, 22.399], [9.834, 7.298, 18.25], [9.883, 0.128, 17.986], [3.225, 5.39, 18.662], [2.312, 8.938, 22.398], [2.966, 9.109, 15.094], [3.456, 7.187, 21.976], [7.233, 0.187, 20.572], [4.703, 3.695, 20.388], [1.983, 0.187, 20.586], [3.44, 9.091, 18.106], [0.87, 1.937, 20.867], [6.458, 0.224, 17.423], [6.908, 5.506, 16.688], [5.802, 3.582, 16.746], [10.002, 8.933, 22.338], [8.707, 7.184, 21.965], [9.873, 3.534, 18.274], [7.56, 1.935, 22.387], [4.683, 0.271, 18.299], [4.522, 7.212, 18.23], [0.87, 8.936, 20.867], [1.928, 5.389, 17.165], [7.233, 3.687, 20.573], [1.125, 0.137, 16.72], [0.597, 1.831, 18.676], [2.482, 1.942, 14.952], [7.23, 7.185, 20.58], [3.456, 3.687, 21.975], [10.002, 5.434, 22.335], [8.706, 3.684, 21.963], [0.442, 5.448, 18.703], [8.863, 10.201, 16.257], [4.753, 5.438, 22.35], [5.744, 7.355, 16.561], [2.31, 5.438, 22.395], [4.473, 3.698, 18.328], [0.659, 7.084, 16.71], [8.697, 1.884, 17.878], [4.755, 8.94, 22.344], [6.116, 5.435, 20.871], [4.1, 1.059, 16.531], [6.988, 2.019, 17.182], [6.004, 7.23, 13.639], [1.625, 0.001, 12.904], [7.78, 0.397, 14.472], [2.667, 0.251, 14.32], [7.879, 5.707, 12.482], [3.311, 3.804, 16.548], [5.014, 8.574, 14.52], [3.155, 6.949, 16.685]]}, "run_times": ["melt and quench of 2 cells with the learned potential PET-MAD, 64 runs (154 atoms): 1,962 to 5,348 s each on 4 vCPUs (AMD EPYC, Intel Xeon).", "r²SCAN relaxation, 128 runs (154 atoms): 89 to 797 s each on 16 vCPUs (AMD EPYC, Intel Xeon).", "HSE06 single point, 4 runs (154 atoms): 390 to 873 s each on 16 vCPUs (AMD EPYC, Intel Xeon)."]}